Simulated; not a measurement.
{"property": "how strain changes a hop's barrier", "host": "θ-Al2O3", "formula": "Al2O3", "defect": "an interstitial Ni", "symbol": "Ni_i", "method": "Plane-wave PAW DFT, in a supercell of 190 sites with one k-point away from Γ, Gaussian smearing of 0.01 eV and no symmetry, at 0 K and without vibrations, dispersion or spin–orbit coupling. The starts are the lowest form and the highest saddle of the lowest path for long-range travel that a search with elastic bands had found in r²SCAN, without strain and with an older build. r²SCAN relaxed the atoms to 0.005 eV/Å without strain, and to 0.01 at each strain of the series. The saddle, to twice those forces, came from a minimum-mode search that tested its curvature and order once but not its ends, and was mostly followed by relaxations across that mode and our own Newton steps along it. HSE06 and PBEsol each moved the atoms again, without strain. Each method has its own lattice and elastic constants, and its cutoff's middle is 570 eV in r²SCAN, 510 eV in HSE06 and 510 eV in PBEsol. Each relaxed cell was searched for lower electronic states. A strained one starts from the unstrained structure and magnetic order, so another form may come lower under strain. Dipoles come from the stress less the perfect supercell's, averaged over the defect's own symmetry.", "known_error": "This kind missed its check against measurements. The main methods missed five measured migration volumes, all small, by 93% of their mean size on average. Only one was in a host with a gap, germanium, where r²SCAN has the right sign but over twice the size. No saddle's anisotropy was checked. A migration volume can depend on the supercell's size, mostly in oxides and Ge. In r²SCAN a larger supercell changed 13 of 77 migration volumes by over 10% and 0.5 Å³, with a median of 19% among those. Ten of them were among the 32 in oxides, and two among the five in Ge.", "definitions": "Strain and stress are positive in tension. The conventional cell's a lies along x and its b in the plane of x and y, and tensors are listed as xx, yy, zz, yz, xz and xy. The elastic dipole is minus the formation energy's slope in the strain, with the atoms' chemical potentials fixed. The relaxation volume is that energy's slope in the pressure, where 1 Å³ is 6.24 meV/GPa. It's the crystal's change of volume at a fixed number of sites. An atom's listed neighbours are only its nearest, and may leave out bonds that are over about a tenth longer. The barrier is the saddle's energy over the lowest form's, which needn't lie beside it, and leaves out the defect's formation. The migration dipole is the saddle's less the mean over the lowest form's orientations, and a positive migration volume means that pressure raises the barrier. Under biaxial strain the crystal is a film on the named plane with a free face, and under uniaxial stress a bar along the named direction with free sides, both by linear elasticity.", "notes": ["This charge needn't be the stable one at a given Fermi level.", "Without strain, one such path runs only along one line, or any equivalent one, and the search found none as low that spreads further."], "host_crystal": {"space_group": "C2/m", "a_b_c_Å": {"r²SCAN": [11.809, 2.91, 5.621], "HSE06": [11.802, 2.908, 5.615], "PBEsol": [11.814, 2.919, 5.635]}, "β_in_r²SCAN_degrees": 104.1, "volume_per_atom_Å3": {"r²SCAN": 9.37, "HSE06": 9.35, "PBEsol": 9.42}, "bulk_modulus_GPa": {"r²SCAN": 203, "HSE06": 203, "PBEsol": 190}, "elastic_constants_in_r²SCAN_GPa": {"C11": 298, "C12": 123, "C13": 147, "C15": -30, "C22": 428, "C23": 71, "C25": 16, "C33": 444, "C35": 17, "C44": 83, "C46": 23, "C55": 113, "C66": 133}, "band_gap_eV": {"r²SCAN": 5.57, "HSE06": 6.6, "PBEsol": 4.55}, "gap_under_pressure_meV_per_GPa": {"r²SCAN": 44.9, "HSE06": 45.4, "PBEsol": 44.9}}, "lowest_form": {"charge": 0, "net_spin_μB": 0, "structure_in_r²SCAN": {"point_group_within_0.1_Å": "-1", "in_words": "One Ni lies between the sites, with 2 O at 1.79 Å, 2 Al at 2.24 Å and 2 Al at 2.52 Å.", "nearest_atoms_Å": ["Ni 0.00 0.00 0.00", "O -1.49 -0.79 0.60", "O 1.49 0.79 -0.60", "Al -1.71 -0.75 -1.24", "Al 1.71 0.75 1.24", "Al 1.59 -0.77 -1.80", "Al -1.59 0.77 1.80"]}, "Bader_charges_and_volumes_in_r²SCAN": "Ni -0.15 e and 12.9 Å³; the perfect host's Al +2.59 e and 3.3 Å³; the perfect host's O -1.73 e and 13.4 Å³", "elastic_dipole_eV": {"r²SCAN": [16.3, 11.5, 18.1, 3.1, -1.2, 2.0], "HSE06": [16.0, 11.3, 17.7, 3.1, -1.1, 1.9], "PBEsol": [15.1, 11.1, 16.6, 3.0, -0.6, 2.1]}, "relaxation_volume_Å3": {"r²SCAN": 12.0, "HSE06": 11.8, "PBEsol": 12.0}}, "saddle": {"charge": 0, "net_spin_μB": 0, "structure_in_r²SCAN": {"point_group_within_0.1_Å": "m", "in_words": "One Ni lies between the sites, with 3 O at 1.85 to 1.99 Å and 4 Al at 2.20 to 2.38 Å. The host's other largest moves are O by 0.31 Å.", "nearest_atoms_Å": ["Ni 0.00 0.00 0.00", "O -1.69 0.00 0.76", "O 1.24 -1.46 -0.53", "O 1.24 1.46 -0.53", "Al -1.91 0.00 -1.09", "Al 1.53 0.00 -1.79", "Al 1.43 -1.42 1.26", "Al 1.43 1.42 1.26"]}, "Bader_charges_and_volumes_in_r²SCAN": "Ni -0.16 e and 12.9 Å³", "elastic_dipole_eV": {"r²SCAN": [16.8, 7.7, 18.3, 0.0, -2.9, 0.0], "HSE06": [16.1, 7.9, 17.5, 0.0, -2.6, 0.0], "PBEsol": [15.6, 7.6, 16.9, 0.0, -2.1, 0.0]}, "relaxation_volume_Å3": {"r²SCAN": 11.3, "HSE06": 11.0, "PBEsol": 11.3}}, "hop": {"largest_moves_between_its_ends": "Ni by (0.0, 1.5, 0.0) Å", "barrier_eV": {"r²SCAN": 0.44, "HSE06": 0.48, "PBEsol": 0.43}, "migration_dipole_eV": {"r²SCAN": [0.5, -3.8, 0.2, 0.0, -1.7, 0.0], "HSE06": [0.1, -3.4, -0.2, 0.0, -1.5, 0.0], "PBEsol": [0.5, -3.5, 0.3, 0.0, -1.4, 0.0]}, "migration_volume_Å3": {"r²SCAN": -0.8, "HSE06": -0.9, "PBEsol": -0.7}, "slopes_of_the_barrier": {"meV_per_%_of_biaxial_strain": {"(0 0 1)": {"r²SCAN": 37, "HSE06": 35, "PBEsol": 36}}, "meV_per_%_of_strain_under_uniaxial_stress": {"[1 0 0]": {"r²SCAN": -8, "HSE06": -4, "PBEsol": -7}}}, "classical_rates_with_an_assumed_prefactor_of_1e13_per_s": {"at_400_°C": {"log10_of_hops_per_s": {"r²SCAN": 9.7, "HSE06": 9.4, "PBEsol": 9.8}, "factor_at_1_GPa_of_pressure": {"r²SCAN": 1.1, "HSE06": 1.1, "PBEsol": 1.1}, "range_of_the_methods_in_decades": 0.4}}}, "agreement_of_the_methods": "Each of the defect's volumes and slopes has 3 methods. Of the 5 that aren't close to zero, they agree on every sign, and their range is a median 6% of the largest size.", "series_in_r²SCAN": {"hydrostatic_pressure": {"volume_change_%": [-1.5, 0.0, 1.5], "pressure_GPa": [3.14, 0.0, -2.97], "lowest_form": {"change_in_formation_energy_meV": [235, 0, -223], "mean_distance_from_Ni_to_its_2_nearest_O_Å": [1.787, 1.792, 1.797]}, "saddle": {"change_in_formation_energy_meV": [220, 0, -208], "mean_distance_from_Ni_to_its_3_nearest_O_Å": [1.933, 1.941, 1.95]}, "barrier_eV": [0.421, 0.435, 0.45]}, "biaxial_strain_on_(0 0 1)": {"strain_%": [-2.0, -1.0, 0.0, 1.0, 2.0], "stress_GPa": [-8.51, -4.3, 0.0, 4.27, 8.45], "volume_change_per_unit_strain": 1.5, "lowest_form": {"change_in_formation_energy_meV": [422, 197, 0, -174, -332], "mean_distance_from_Ni_to_its_2_nearest_O_Å": [1.778, 1.785, 1.792, 1.799, 1.807]}, "saddle": {"change_in_formation_energy_meV": [348, 159, 0, -138, -260], "mean_distance_from_Ni_to_its_3_nearest_O_Å": [1.916, 1.929, 1.941, 1.954, 1.967]}, "barrier_eV": [0.361, 0.398, 0.435, 0.472, 0.507]}, "uniaxial_stress_along_[1 0 0]": {"strain_%": [-1.0, 0.0, 1.0], "stress_GPa": [-2.09, 0.0, 2.14], "volume_change_per_unit_strain": 0.45, "lowest_form": {"change_in_formation_energy_meV": [79, 0, -72], "mean_distance_from_Ni_to_its_2_nearest_O_Å": [1.789, 1.792, 1.795]}, "saddle": {"change_in_formation_energy_meV": [85, 0, -81], "mean_distance_from_Ni_to_its_3_nearest_O_Å": [1.939, 1.941, 1.944]}, "barrier_eV": [0.442, 0.435, 0.426]}}, "run_times": ["r²SCAN relaxation and search for lower states of the perfect supercell, in the DFT code (190 atoms): 121 s on 8 vCPUs (AMD EPYC).", "r²SCAN relaxation and search for lower states, in the DFT code (191 atoms): 443 s on 8 vCPUs (AMD EPYC 9755).", "r²SCAN relaxations and searches for lower states under strain of the perfect supercell, in the DFT code, 3 runs (190 atoms): 175 to 450 s each on 8 vCPUs (AMD EPYC).", "r²SCAN relaxations and searches for lower states under strain, in the DFT code (191 atoms): 2,239 s on 8 vCPUs (AMD EPYC 9755).", "r²SCAN saddle search and search for lower states, in the DFT code (191 atoms): 2,519 s on 8 vCPUs (Intel Xeon).", "r²SCAN saddle searches and searches for lower states under strain, in the DFT code (191 atoms): 2,474 s on 8 vCPUs (AMD EPYC 9755).", "HSE06 relaxation and search for lower states of the perfect supercell, in the DFT code (190 atoms): 25 s on one H200.", "HSE06 relaxation and search for lower states, in the DFT code (191 atoms): 49 s on one H100.", "HSE06 saddle search and search for lower states, in the DFT code (191 atoms): 29 s on one H100.", "PBEsol relaxation and search for lower states of the perfect supercell, in the DFT code (190 atoms): 55 s on 8 vCPUs (AMD EPYC).", "PBEsol relaxation and search for lower states, in the DFT code (191 atoms): 112 s on 8 vCPUs (AMD EPYC 9755).", "PBEsol saddle search and search for lower states, in the DFT code (191 atoms): 107 s on 8 vCPUs (AMD EPYC 9755)."]}